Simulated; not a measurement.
{"material": "amorphous Sn₆₁In₃₉ oxide", "nominal_atomic_percent": {"In": 13.9, "O": 64.35, "Sn": 21.75}, "how_its_cells_were_made": "The learned potential PET-MAD-S 1.6 cooled 6 melts of about 101 atoms (starting temperature 3400 to 3800 K) at 75 to 240 K/ps, with its pressure corrected to DFT's, to 45% of their starting temperature, and then to 300 K in a few ps. VASP, in r²SCAN+rVV10 without spin, then relaxed each glass's atoms and volume at 0 K. Springs kept the hot anions from pairing. So fast a quench leaves more disorder than a real glass has, and the composition may really crystallise or unmix.", "cell": "Number 5 of 6. One cell's values scatter about the glass's.", "atoms_in_the_cell": {"In": 14, "O": 65, "Sn": 22}, "structure": {"method": "A learned potential's quench, last relaxed in r²SCAN+rVV10 by our DFT code.", "cubic_cell_side_angstrom": 10.94, "positions_angstrom": {"In": [[9.39, 10.35, 3.58], [4.22, 4.25, 9.14], [5.44, 0.6, 10.62], [7.19, 2.65, 1.38], [9.85, 9.49, 7.38], [6.77, 5.75, 10.37], [2.39, 2.58, 7.24], [3.79, 5.26, 5.68], [4.66, 8.77, 4.65], [10.87, 3.52, 9.46], [8.78, 6.81, 2.19], [6.31, 7.92, 7.38], [4.75, 7.9, 0.49], [6.32, 4.72, 3.8]], "O": [[2.74, 8.8, 5.7], [4.66, 5.81, 10.61], [10.41, 5.41, 8.79], [4.46, 5.52, 3.6], [8.71, 10.68, 10.51], [9.51, 8.22, 3.95], [0.94, 5.86, 0.35], [4.85, 9.52, 7.14], [8.41, 2.85, 7.89], [8.43, 9.14, 1.74], [7.19, 2.77, 3.51], [0.33, 3.25, 3.51], [3.92, 3.34, 0.19], [1.67, 0.68, 4.3], [0.24, 6.48, 2.8], [8.01, 5.92, 3.88], [5.76, 4.31, 5.8], [0.06, 10.64, 2.17], [1.35, 7.16, 8.22], [2.56, 3.52, 5.37], [3.6, 8.5, 9.69], [2.76, 4.76, 7.62], [9.32, 6.98, 0.18], [0.96, 0.5, 10.54], [5.96, 0.83, 1.8], [2.49, 1.42, 1.95], [9.56, 2.12, 10.15], [3.33, 6.77, 1.58], [1.9, 2.93, 9.27], [0.73, 1.18, 6.9], [8.96, 1.56, 2.0], [6.12, 9.59, 0.18], [5.22, 8.46, 2.6], [6.23, 7.62, 5.23], [3.33, 0.82, 6.4], [1.86, 9.81, 8.11], [9.21, 0.48, 7.63], [8.12, 8.84, 6.54], [4.44, 2.67, 3.48], [6.23, 1.3, 5.86], [0.22, 3.59, 7.2], [4.2, 10.65, 3.79], [10.29, 6.68, 6.02], [6.79, 2.17, 10.4], [9.61, 1.19, 4.71], [6.41, 0.18, 8.73], [6.93, 7.12, 0.96], [6.18, 4.49, 1.56], [4.44, 2.4, 8.14], [0.52, 2.97, 0.62], [6.88, 7.68, 9.35], [1.82, 6.24, 5.45], [1.63, 8.63, 3.28], [6.34, 4.55, 8.79], [3.48, 0.57, 10.18], [0.83, 8.52, 10.89], [7.22, 10.61, 3.85], [7.76, 6.14, 6.99], [4.42, 6.8, 7.16], [2.86, 9.47, 1.15], [9.68, 8.5, 9.12], [0.13, 9.47, 5.67], [8.89, 3.63, 5.51], [9.28, 4.4, 2.06], [2.36, 4.22, 2.33]], "Sn": [[1.77, 10.61, 6.1], [2.34, 2.09, 0.07], [0.79, 5.54, 7.07], [8.09, 1.23, 9.12], [6.56, 9.8, 2.17], [5.69, 1.22, 3.96], [8.3, 7.22, 5.38], [9.88, 2.08, 6.52], [0.53, 7.62, 4.67], [9.27, 2.9, 3.62], [8.13, 8.66, 10.6], [1.56, 7.53, 1.55], [5.08, 0.65, 7.29], [4.13, 4.88, 1.59], [10.21, 0.78, 0.63], [7.3, 4.24, 7.01], [10.9, 7.03, 9.82], [0.39, 4.55, 1.9], [2.2, 9.9, 10.15], [2.4, 2.61, 3.66], [3.13, 8.21, 7.7], [2.25, 10.53, 2.73]]}}, "density": {"method": "The volume that VASP's r²SCAN+rVV10 gave after the learned potential's quench.", "known_error": "It was 4% from the measured density (root mean square) in 45 oxide glasses and dense films.", "g_per_cm3": 6.67}, "thermal_conductivity": {"method": "Calculated by the harmonic theory of Allen and Feldman, in r²SCAN+rVV10 without spin, by our plane-wave PAW DFT code. That relaxed the cell's atoms again at its volume, to 0.003 eV/Å, and found its force constants by perturbation theory, at 500 eV and Γ. They were interpolated to 4×4×4 wavevectors, with the long-ranged forces of the Born charges. A mode's diffusivity sums its couplings to the others by the heat flux, and we gave that sum's delta function a Gaussian's standard deviation of 1 meV, which is four spacings of the lower half of the modes. The modes have Bose–Einstein statistics, and the structure is frozen at every temperature. Anharmonicity, the long free paths of sound waves, any electrons' heat and a film's interfaces are left out.", "known_error": "It usually reads low, and it failed its check on films. For about 55 bulk oxide glasses at room temperature, it gave a median 0.8 of the measured value, and 0.65 to 1.1 for eight in ten. About a quarter of those were measured as diffusivities, which we multiplied by our own heat capacities. For 19 oxide and nitride films the median was 0.8 too, but that range was 0.5 to 1.6, and it predicted the changes between one laboratory's films no better than assuming none. In–Zn and In–Ga–Zn oxides read 0.45 to 0.75, and no oxide of Hf or Zr could be checked. Other temperatures are nearly unchecked, and the cold values can be much lower still, as Si₃N₄'s was at 100 K.", "at_300_k_w_per_m_k": 0.767, "along_x_y_and_z_at_300_k_w_per_m_k": [0.711, 0.762, 0.829], "by_temperature_w_per_m_k": {"100 K": 0.419, "150 K": 0.558, "200 K": 0.654, "250 K": 0.721, "300 K": 0.767, "400 K": 0.824, "500 K": 0.855, "600 K": 0.873}}, "dielectric_response": {"method": "Perturbation theory in r²SCAN+rVV10 by our DFT code, on a shifted 2×2×2 mesh, with the ions' part from the harmonic modes at Γ. One soft mode can dominate that part in a cell.", "known_error": "These weren't themselves checked against measurements. In 356 oxide cells both constants were a median 2% above those of a method in VASP, whose static constant erred by about 25% against measured oxides. That one was 1.6 to 1.8 times too high for five of nine films with much La or Zr, and only 0.4 to 0.6 of the four highest measured constants, those of Nb₂O₅, SrTa₂O₆, LaLuO₃ and a bismuth borate.", "electronic_dielectric_constant": 4.37, "static_dielectric_constant": 18.3, "mean_born_charges_e": {"In": 3.34, "O": -2.11, "Sn": 4.1}}, "notes_on_the_results": {"remarks": ["1 of the 6 melts showed Bragg peaks at first, and ended amorphous only when cooled again, faster."]}, "run_times": ["r²SCAN+rVV10 relaxation, perturbation theory with a field and Allen–Feldman sums in our DFT code (101 atoms): 574 s on 16 vCPUs (AMD EPYC)."]}